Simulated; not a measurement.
{"formula": "HoZn", "space_group": "Pm-3m", "property": "electron–phonon coupling and superconductivity", "method": {"name": "Harmonic phonons and their coupling to the electrons by linear response in r²SCAN, without spin–orbit coupling, and then the isotropic Eliashberg equations, with an assumed μ* of 0.13, the conventional value (arXiv:cond-mat/9604124), which we take at the phonons' root mean square energy", "program": "our DFT code", "known_error": "In our tests on 39 superconductors it gave 0.3 to 5.5 times the measured transition temperature, and typically 1.3 times, on 20 its λ was typically 1.5 times the value inferred from experiment, and a few metals that hardly superconduct, or don't, got transitions of up to 12 K, but no crystal in those tests has 4f moments."}, "notes": ["The mesh of phonons stands for a supercell 15 Å wide. The electrons' smearing of 0.4 eV, with which the phonons were calculated, can hide a weak charge-density wave. For the sums over the Fermi surface, the phonons and their coupling were interpolated onto a much denser mesh.", "The 4f moments of Ho, which would break the pairs and could remove any transition, are left out.", "Our own script gets the gap at 0 K, which is Δ and not 2Δ, from the isotropic transition by Mitrović's fit, the coherence length from that gap, and the penetration depth from λ and the plasma energy, as means over directions for a crystal without defects.", "The remaining notes are on the crystal's structure and ground state.", "Ho is calculated as trivalent, with its 4f electrons held in the core, so their moment and levels are left out. Its PAW file is pslibrary's, regenerated with an added f projector that was set by agreement with VASP."], "caution": "Some of these results are doubtful; see the notes after them.", "values": {"electron_phonon_coupling_lambda": 0.64, "lambda_by_the_element_that_moves": {"Ho": 0.32, "Zn": 0.33}, "three_lowest_branches_share_of_lambda_percent": 49, "most_strongly_coupled_share_of_the_zone_that_gives_half_of_lambda_percent": 36, "superconducting_temperature_without_4f_moments_K": 2.4, "superconducting_temperature_at_other_mu_star_without_4f_moments_K": {"0.10": 3.4, "0.16": 1.6}, "superconducting_temperature_anisotropic_without_4f_moments_K": 2.9, "superconducting_temperature_by_mcmillans_formula_without_4f_moments_K": 2.6, "superconducting_temperature_by_allen_and_dynes_formula_without_4f_moments_K": 2.7, "superconducting_gap_without_4f_moments_meV": 0.37, "gap_spread_without_4f_moments_percent": 56, "london_penetration_depth_without_4f_moments_nm": 56, "coherence_length_without_4f_moments_nm": 140, "sommerfeld_coefficient_with_phonon_enhancement_mJ_per_K2_per_mol_of_formula_units": 7.7, "states_of_both_spins_at_fermi_level_per_eV_per_atom": 1.0, "plasma_energy_eV": 4.5, "root_mean_square_fermi_speed_1e6_m_per_s": 0.42, "coupling_weighted_logarithmic_mean_phonon_energy_meV": 11, "coupling_weighted_root_mean_square_phonon_energy_meV": 13, "lambda_times_mean_square_phonon_energy_meV2": 110, "phonon_energy_below_which_half_of_lambda_lies_meV": 14, "highest_phonon_energy_meV": 18}, "structure": {"cell": {"a": 3.526}, "sites": [["Ho", "1a", 0, 0, 0], ["Zn", "1b", 0.5, 0.5, 0.5]], "relaxed_in": "r²SCAN", "starting_structure": "a measured one from the Crystallography Open Database"}, "ground_state": {"method": "r²SCAN", "program": "our DFT code", "energy_above_hull_meV_per_atom": 0, "magnetic_order_without_4f_moments": "none"}, "notes_on_the_results": {"notes": ["The anisotropic transition temperature is from equations that let the gap vary over the Fermi surface, and follow the density of states away from the Fermi level. At a quarter of that temperature, the middle 90% of the states at the Fermi level have gaps of 0.30 to 0.53 meV, a spread of 56% of their mean.", "With an eighth of the points on the mesh for the Fermi surface, λ comes out within 1%, and the transition within 0.1 K. The full mesh's density of states is within 3% of the converged one. The phonons' own mesh wasn't refined. At q = (0.5, 0, 0) and q = (0.5, 0.5, 0) in the reciprocal axes of the cell that is given, where a distortion would double the primitive cell, the phonons are merely interpolated, so an instability there could be missed."]}, "run_times": {"this_property": ["Our DFT code, r²SCAN single point (2 atoms, 256 k-points): 7 s on 4 vCPUs (Intel Xeon).", "Our DFT code, r²SCAN relaxation, 2 runs (2 atoms, 2 steps): 9 s (2,048 k-points) and 25 s (4,394 k-points) on 4 vCPUs (Intel Xeon).", "Our DFT code, r²SCAN DFPT electron–phonon coupling with its ground state, Boltzmann resistivity and Eliashberg equations (2 atoms, 1,458 k-points, 54-point q-mesh, 27,648-point fine k- and q-mesh): 5.0 min on 16 vCPUs (Intel Xeon).", "Together these used 83 vCPU-minutes."]}}